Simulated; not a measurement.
{"formula": "SrRh4As3", "space_group": "P4/mmm", "property": "electric field gradients and quadrupole couplings", "method": {"name": "r²SCAN", "program": "dft", "known_error": "In our tests on 74 crystals, 83 quadrupole couplings of various elements lay typically 10% from the measured ones, and within 25% four times in five, though small ones can be far off."}, "notes": ["The gradients are for atoms at rest. Vzz is the tensor's principal value of largest size. A coupling is the size of eQVzz/h, for the isotope's tabulated quadrupole moment Q (Stone, IAEA, INDC(NDS)-0833, 2021). A site's number counts its element's sites in the structure's order."], "caution": "Some of these results are doubtful; see the notes after them.", "structure": {"cell": {"a": 4.047, "c": 8.863}, "sites": [["Sr", "1a", 0, 0, 0], ["Rh", "4i", 0, 0.5, 0.3358], ["As", "1b", 0, 0, 0.5], ["As", "2h", 0.5, 0.5, 0.186]], "relaxed_in": "r²SCAN", "starting_structure": "a calculated one from the Alexandria database"}, "values": {"sites": {"Sr": {"Vzz_1e21_V_per_m2": -3.61, "asymmetry": 0.0, "isotope": "87Sr", "quadrupole_coupling_size_MHz": 26.6, "highest_NQR_line_MHz": 4.44}, "Rh": {"Vzz_1e21_V_per_m2": 0.64, "asymmetry": 0.24}, "As1": {"Vzz_1e21_V_per_m2": 0.04}, "As2": {"Vzz_1e21_V_per_m2": -2.77, "asymmetry": 0.0, "Vzz_axis": "along c", "isotope": "75As", "quadrupole_coupling_size_MHz": 20.9, "highest_NQR_line_MHz": 10.4}}}, "ground_state": {"method": "r²SCAN", "program": "dft", "energy_above_hull_meV_per_atom": 0, "magnetic_order": "none"}, "notes_on_the_results": {"notes": ["At As1, a coarser mesh of k-points changes the gradient by 16%.", "By Löwdin's projections, As1's p orbital along the axis of Vzz holds 1.14 electrons, and the two across it 1.14 each on average; As2's p orbital along the axis of Vzz holds 1.20 electrons, and the two across it 1.18 each on average. These counts move charge from anions to cations, so they compare only between sites with like neighbours, and to about 0.03 electron. In our tests an imbalance of under 0.2 electron followed the gradient poorly.", "At Sr and Rh, a coarser mesh of k-points may change the gradient by up to a quarter, or by 0.04 × 10²¹ V/m² where it is small.", "At As1 the asymmetry comes out as 0.00, with Vzz along c, and 75As's coupling and highest NQR line as 0.27 and 0.135 MHz. Only Vzz is given as a value, and it shows only that the gradient is near zero, since in a metal so small a one may be mostly the k-mesh's noise."]}, "run_times": {"this_property": ["r²SCAN single point with electric field gradients (8 atoms, 2,700 k-points): 18 s on 16 vCPUs (AMD EPYC).", "r²SCAN single point with electric field gradients (8 atoms, 1,210 k-points): 26 s on 4 vCPUs (AMD EPYC).", "r²SCAN single point (8 atoms, 576 k-points): 25 s on 4 vCPUs (AMD EPYC).", "Together these used 8.2 vCPU-minutes."]}}